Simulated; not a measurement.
{"film": "amorphous In–Zn oxide (In:Zn = 1:5)", "defect": "one added H", "method": "Plane-wave PAW DFT in VASP 6.6.1, with the potentials In_d, Ga_d_GW, Zn, O and H, at 450 eV, in a periodic amorphous cell of about 72 metal atoms, made self-consistent at the one k-point (¼, ¼, ¼). Each run begins with a rough one in PBEsol, which in a charged cell gives a BRMIX warning, as it starts from neutral atoms. Every run is a single point at a structure that r²SCAN relaxed in our DFT code, in a cell that a learned potential had quenched. A defect's structure is a minimum from a search about one site. It needn't be the lowest there, nor its charge the stable one. The cell has one defect for about 100 O, and a uniform background cancels any charge. Its O are matched to the perfect film's by the least movement, which also names any vacant site, and a distance from the defect is from the nearest of that site and its H. r²SCAN and LAK are meta-GGAs, and HSE06 is a screened hybrid. A shift is a core electron's binding energy, as XPS sees it, less its element's mean in the perfect cell. An initial-state shift has no hole, and is that of the depth of r²SCAN's 1s level, for the metals too. A shift with the hole comes from the cost in total energy of taking an electron from one atom's O 1s, In 3d, Ga 2p or Zn 2p shell and out of the cell, while the valence electrons relax, without spin, and the atoms and the other core electrons are held. That cost less the 1s level's depth is set against its mean over eight O, or two atoms of that metal, drawn at random from the perfect cell, and the difference is added to the initial-state shift. A defect's cell is aligned with the perfect one on the levels of the half of the atoms that lie furthest from the defect. The atoms described are any hydroxyl's O, the nearest metal to any H on metal and, where electrons are trapped, the nearby metal or pair of metals whose spheres gain most s electrons in r²SCAN. Beside an H, those must also match the metals that hold the electrons in our DFT code. If that leaves no O or no metal, the most changed one is added, which is that within 4 Å whose 1s level the defect moves most, up or down. In, Ga and Zn count as bonded to O within 2.65, 2.35 and 2.5 Å, and to H within 2.45, 2.2 and 2.25, and H to O within 1.3.", "film's_making": "The film is modelled by 6 cubic, periodic and stoichiometric cells of 150 atoms, with no surface and no hydrogen of their own. A learned potential cooled each from a melt, at 30 K/ps from 1,900 to 700 K, at no pressure. Most compositions were cooled more slowly, but those like this one then tend to crystallise. 2 more of this film's cells were dropped for beginning to crystallise. r²SCAN relaxed the cells to zero pressure, though a cube keeps a shear stress of about 1 GPa, and aged them: it put a vacancy (neutral, and +2) or a proton at each O, or a hydride beside each metal atom, relaxed, undid that and relaxed again, and kept any form that was over 0.04 eV lower with no O–O or metal–metal bond. A wider search can still find lower ones. A sputtered or ALD film isn't made so, and its structure may differ.", "known_errors": "An initial-state shift can have the wrong sign beside a defect: in our first 450 or so defects, r²SCAN's hole added 0.4 to 1.0 eV at a hydroxyl, and took 0.3 to 1.0 eV from a metal with trapped electrons, 0.2 ± 0.1 from a hydride's metal and 0.1 ± 0.2 from an O beside a vacancy. Beside a charged defect that was alone, with no free carriers, the shifts would be roughly 0.2 eV higher for each positive charge and lower for each negative one, which can be 100% of them, and that isn't added. The few drawn atoms leave the zero of the shifts with a hole unsure by about 0.04 eV, or 8% of a shift of 0.5 eV. In five defects' cells, a cutoff of 600 eV or four k-points moved r²SCAN's shifts by at most 0.01 eV, or 2% of their mean size. Between gases, such shifts were within about 5% of those of PySCF with all electrons, though each metal had only two or three gases. No larger cell was tried, and no second code has repeated a film.", "lab_check": "Against hydroxyls' measured O 1s shifts in eight crystalline hydroxides and oxyhydroxides, r²SCAN's were 14% (0.16 eV) off on average, mostly too small, which passes our bar of 25%. LAK's and HSE06's were 12% off. In amorphous InGaZnO₄, ZnGa₂O₄ and ZnAl₂O₄, seven separations of O 1s from a metal's line, less the same in that metal's own oxide, were 92% (0.23 eV) off in r²SCAN, which misses that bar, though the sources themselves scatter by 0.1 to 0.3 eV. The shifts of metal–metal bonds in GaSe and InSe had the right sign and were 33% too small, but are too few for a test. No shift at a vacancy or a hydride was checked.", "series": "XPS shifts: added H atoms in amorphous In–Zn oxide (In:Zn = 1:5)", "cell": {"name": "cell 6, site 103", "atoms_with_no_defect": "In12 Zn60 O78", "side_Å": 12.22, "film's_density_g/cm³": 5.92}, "charge": "−1", "hydrogen_is": "H on metal", "atoms_within_4_Å_of_the_defect_or_described_below,_by_their_numbers_in_this_cell,_xyz_in_Å": "H 150: 0.00 0.00 0.00; Zn 71: 1.07 -0.46 1.14; Zn 20: 0.44 1.38 -0.77; O 103: -2.40 -0.02 0.23; O 111: -0.59 -2.02 -1.40; Zn 56: -1.90 -0.58 -1.70; O 136: 1.87 0.43 -1.79; O 142: -0.07 0.06 2.63; Zn 41: 1.26 -1.46 -1.89; Zn 13: -0.57 -2.78 0.43; O 93: 0.97 -2.39 1.51; O 137: -1.20 2.37 -1.38; O 127: 1.27 2.70 0.41; In 11: -2.10 0.66 2.34; O 81: 3.01 -0.64 0.94; Zn 68: -2.97 1.73 -0.51; Zn 64: 3.58 0.08 -0.81; Zn 27: 0.25 3.02 2.07; Zn 14: -0.79 -1.77 3.18; O 91: -2.03 -2.53 1.84; Zn 12: -3.28 -1.77 0.58; O 122: -1.58 0.23 -3.46", "about_this_form": ["This form is a minimum in r²SCAN, but not in HSE06. Relaxing it in HSE06 in our DFT code led to another structure, with a move of 0.5 Å. All values here, HSE06's included, are at r²SCAN's structure.", "This form came from a search for H on metal, which usually isn't the lowest at this charge: in r²SCAN a hydroxyl beside a metal–metal bond is often lower.", "The film doesn't go back once this defect is undone, so its changes include a lasting rearrangement."], "atoms": [{"line": "O 1s of atom 142", "is": "the most changed O within 4 Å", "neighbours_(and_how_many_O_each_metal_has)": "Zn at 1.94 Å (3 O), Zn at 1.97 Å (4 O), Zn at 2.04 Å (4 O), In at 2.14 Å (5 O)", "from_the_defect_Å": 2.63, "in_the_perfect_film": "Zn at 1.94 Å (4 O), Zn at 2.00 Å (4 O), Zn at 2.10 Å (5 O), In at 2.12 Å (5 O)", "moved_from_there_Å": 0.22, "initial-state_shift_in_r²SCAN_eV": -0.06, "of_which_the_change_from_the_perfect_film_eV": -0.28, "shift_with_the_hole_eV": {"r²SCAN": -0.03, "LAK": -0.03, "HSE06": -0.03}}, {"line": "Zn 2p of atom 71", "is": "the nearest metal to an H on metal", "neighbours": "O at 1.94, 1.96 and 1.97 Å; H at 1.63 Å; nearest metal Zn at 2.73 Å", "from_the_defect_Å": 1.63, "in_the_perfect_film": "O at 1.94, 1.96, 2.00 and 2.03 Å; nearest metal Zn at 2.91 Å", "moved_from_there_Å": 0.2, "initial-state_shift_in_r²SCAN_eV": 0.4, "of_which_the_change_from_the_perfect_film_eV": 0.28, "shift_with_the_hole_eV": {"r²SCAN": -0.03, "LAK": -0.06, "HSE06": -0.04}}], "other_atoms_within_4_Å": {"columns": "the atom (and its neighbours), its distance from the defect in Å, its initial-state shift in r²SCAN, and the change in that from the perfect film, in eV", "rows": ["Zn 20 (3 O and 1 H, was 3 O) 1.64 0.48 -0.37", "O 103 (InZn3) 2.41 0.11 -0.12", "O 111 (Zn4) 2.53 0.03 0.06", "Zn 56 (4 O) 2.61 0.14 0.19", "O 136 (Zn4) 2.62 -0.04 -0.12", "Zn 41 (4 O) 2.70 -0.09 0.07", "Zn 13 (4 O) 2.87 -0.09 -0.01", "O 93 (InZn2, was InZn3) 2.99 -0.41 -0.14", "O 137 (InZn3) 3.00 0.29 -0.23", "O 127 (Zn4) 3.01 0.05 -0.17", "In 11 (5 O) 3.21 0.08 0.12", "O 81 (InZn3) 3.22 0.09 0.17", "Zn 68 (4 O) 3.47 0.07 -0.01", "Zn 64 (4 O, was 5 O) 3.67 -0.38 0.20", "Zn 27 (4 O) 3.67 0.08 -0.05", "Zn 14 (4 O, was 5 O) 3.73 -0.29 -0.23", "O 91 (Zn4) 3.73 0.11 0.03", "Zn 12 (4 O) 3.77 0.20 -0.03", "O 122 (InZn3) 3.81 -0.34 -0.02"]}, "initial-state_shifts_in_r²SCAN_of_the_cell's_78_O": {"mean_change_from_the_perfect_film_of_the_10_within_4_Å_eV": -0.08, "greatest_eV": {"here": 0.63, "at_the_same_sites_in_the_perfect_film": 0.56}, "number_over_+0.8_eV": {"here": 0, "at_the_same_sites_in_the_perfect_film": 0}}, "rough_addition_to_the_shifts_beside_the_defect_if_it_were_alone,_with_no_background_or_free_carriers,_as_a_point_charge_in_the_film's_calculated_static_permittivity_eV": -0.23, "mean_seconds_for_one_hole_on_16_vCPUs,_with_the_last_two_starting_from_r²SCAN's_orbitals": {"the start in PBEsol": 165, "r²SCAN": 247, "LAK": 298, "HSE06": 1760}, "run_times": ["r²SCAN ground state, with core levels and field gradients, in VASP, 2 runs (150 to 151 atoms): 506 to 516 s each on 16 vCPUs (AMD EPYC).", "single points with a core hole in r²SCAN, then LAK, then HSE06, in VASP, 2 runs (151 atoms): 2,333 to 2,610 s each on 16 vCPUs (AMD EPYC).", "LAK ground state, with core levels and field gradients, in VASP (151 atoms): 637 s on 16 vCPUs (AMD EPYC).", "HSE06 ground state, with core levels and field gradients, in VASP (151 atoms): 2,521 s on 16 vCPUs (AMD EPYC)."]}